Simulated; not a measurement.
{"formula": "TlGeVCl6", "space_group": "P312", "property": "band gap", "method": {"name": "HSE06, without phonons or spin–orbit coupling, but for the values that name the coupling", "program": "dft", "known_error": "In our tests on 44 magnetic insulators of 3d metals, HSE06 missed the measured gap, mostly an edge of absorption, by 0.7 eV on average, and was usually too wide."}, "notes": ["The least direct gap is taken within one spin.", "HSE06's band edges were sought on its k-mesh, at points where the ground state's bands lie at or near their edges, and where its own levels pointed to a narrower gap. So a place that symmetry doesn't fix is usually taken from those bands, and is only rough.", "HSE06 can hold up moments and open a false gap in a compound that is really a metal, as many with one d electron or a mixed valence are.", "That is with the moments along c, and is only an estimate, since a magnet's band edges may be other states in the two methods.", "Coordinates of k are in the reciprocal axes of the conventional cell.", "The remaining notes are on the crystal's structure and ground state.", "r²SCAN+U+rVV10 can choose the wrong magnetic order, or give one to a crystal that really has none."], "caution": "The crystal's structure or ground state is in some doubt; see the notes after the results.", "values": {"band_gap_eV": 1.87, "gap_type": "indirect", "valence_top_at": "near k = (0.35, 0.31, 0.16)", "conduction_bottom_at": "near k = (0.65, −0.31, 0.07)", "least_direct_gap_eV": 1.9, "least_direct_gap_at": "near k = (0.33, 0.33, 0.08)", "band_gap_with_spin_orbit_eV": 1.85, "sizes_of_the_largest_moments_within_atomic_spheres_μB": {"V": 1.76}}, "structure": {"cell": {"a": 6.575, "c": 6.787}, "sites": [["Tl", "1a", 0, 0, 0], ["Ge", "1d", "1/3", "2/3", 0.5], ["V", "1f", "2/3", "1/3", 0.5], ["Cl", "6l", 0.3798, 0.0271, 0.7054]], "relaxed_in": "r²SCAN+U+rVV10 (U = 1 eV on V)", "starting_structure": "a calculated one from the Alexandria database"}, "ground_state": {"method": "r²SCAN+U+rVV10", "program": "dft", "energy_above_hull_meV_per_atom": 74, "band_gap_eV": 0.72, "band_gap_with_spin_orbit_eV": 0.7, "magnetic_order": "ferromagnetic", "kind_of_order_is_decided_in_this_method": false}, "notes_on_the_results": {"notes": ["At their nearest, the two edges' k-points lie 0.21 Å⁻¹ apart.", "Both edges belong to the majority spin.", "The gap with spin–orbit coupling is HSE06's, less the 0.02 eV that the coupling takes from the gap in r²SCAN+U+rVV10 on this structure.", "The remaining notes are on the crystal's structure and ground state.", "The magnetic order is undecided, since the lowest states are too close to rank with confidence.", "The gap depends on the order: in r²SCAN+U+rVV10 and on the same k-points, another state, with opposed spins and no net moment, has a gap that is 0.09 eV wider."]}, "run_times": {"this_property": ["HSE06 single point with band energies (9 atoms, 48 k-points, bands at 5 k-points, spin-polarised): 62 s on 16 vCPUs (Intel Xeon)."]}}